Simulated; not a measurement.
{"formula": "V2Co2GaSb", "space_group": "I-42d", "property": "lattice thermal conductivity", "of": {"temperature_K": 600}, "method": {"name": "the phonons' Boltzmann equation with three-phonon, four-phonon and isotope scattering, and wave-like tunnelling between branches, on forces from r²SCAN", "program": "The DFT code, phono3py 4.13 and FourPhonon 1.3, with our own scripts for the force constants", "known_error": "In our test of r²SCAN near 300 K on 44 crystals that are bonded in three dimensions, it lay typically 13% above single crystals' measured values and 50% above polycrystals', and one in ten was off by a factor of 2."}, "notes": ["The crystal is taken as perfectly ordered, and any mixing of its elements on one kind of site, as in a solid solution, would usually lower the conductivity, and greatly if their masses differ widely.", "The conductivity is a mean over directions, for the perfect lattice as it is at 0 K, whether or not that survives to this temperature.", "The force constants were fitted to the forces in 118 randomly displaced supercells, with Born charges found by perturbation theory with r²SCAN.", "The strongest bonds set the cubic forces' share, which says little of a loosely held atom.", "The carriers' medians are weighted by the heat that each mode carries, and that of the free path needn't be the product of the other two. These medians follow whichever modes still carry the heat, so more scattering can raise them.", "Branches are counted from the lowest at each wavevector.", "The phonons' mesh has 810 wavevectors, and a listed mode's share of the heat is that of all its equivalent wavevectors together. The modes nearest Γ also stand for the longer waves that the mesh misses, so their shares, and those of the lowest frequencies, depend on the mesh.", "Tunnelling between branches is in the conductivity, and is left out of the shares of the heat and of the medians.", "Wavevectors q are in the reciprocal axes of the conventional cell.", "The values leave out spin–orbit coupling.", "The remaining notes are on the crystal's structure and ground state.", "r²SCAN puts the magnetic metals Cr, Fe and Co too low in energy beside many of their compounds, so one that has been made can seem unstable, most of all where that element is among its competing phases.", "In an intermetallic compound, boride, carbide or silicide of a transition metal, the gap in r²SCAN can be too wide as well as too narrow."], "values": {"conductivity_W_per_m_K": 7.5, "conductivity_by_axis_W_per_m_K": {"a": 7.9, "b": 7.9, "c": 6.7}, "isotopically_pure_conductivity_W_per_m_K": 7.5, "conductivity_in_100_nm_grains_W_per_m_K": 5.1, "conductivity_by_axis_within_one_100_nm_grain_W_per_m_K": {"a": 5.5, "b": 5.5, "c": 4.5}, "frequency_below_which_heat_is_carried_in_100_nm_grains_cm-1": {"50%": 87, "90%": 208}, "percent_of_heat_by_the_lowest_three_branches_in_100_nm_grains": 67, "lattice_thermal_diffusivity_mm2_per_s": 2.8, "isochoric_heat_capacity_MJ_per_m3_K": 2.72, "heat_carriers": {"median_free_path_nm": 36, "median_speed_km_per_s": 3.1, "median_lifetime_ps": 11, "percent_of_heat_capacity_that_carries_half_the_heat": 1.1}, "frequency_below_which_heat_is_carried_cm-1": {"50%": 74, "90%": 162}, "percent_of_heat_by_frequency_cm-1": {"0 to 25": 7, "25 to 50": 18, "50 to 75": 25, "75 to 100": 22, "100 to 125": 10, "125 to 150": 6, "150 to 175": 4, "175 to 200": 1, "200 to 225": 3, "over 225": 5}, "percent_of_heat_by_branch": {"1": 25, "2": 26, "3": 26, "4": 2, "5": 2, "6": 1, "7 to 36": 18}, "modes_that_carry_the_most_heat": [{"branch": 3, "at": "q = (1/9, 0, 1/5)", "equivalent_wavevectors": 8, "frequency_cm-1": 53, "speed_km_per_s": 5.8, "lifetime_ps": 24, "percent_of_heat": 4.0}, {"branch": 3, "at": "q = (1/9, 0, 0)", "equivalent_wavevectors": 4, "frequency_cm-1": 41, "speed_km_per_s": 6.1, "lifetime_ps": 29, "percent_of_heat": 3.3}, {"branch": 3, "at": "q = (1/9, 1/9, 1/5)", "equivalent_wavevectors": 8, "frequency_cm-1": 65, "speed_km_per_s": 5.7, "lifetime_ps": 21, "percent_of_heat": 3.1}, {"branch": 2, "at": "q = (1/9, 0, 0)", "equivalent_wavevectors": 4, "frequency_cm-1": 21, "speed_km_per_s": 3.1, "lifetime_ps": 85, "percent_of_heat": 2.6}, {"branch": 1, "at": "q = (1/9, 0, 1/5)", "equivalent_wavevectors": 8, "frequency_cm-1": 29, "speed_km_per_s": 3.2, "lifetime_ps": 46, "percent_of_heat": 2.4}, {"branch": 1, "at": "q = (1/9, 0, 0)", "equivalent_wavevectors": 4, "frequency_cm-1": 20, "speed_km_per_s": 3.0, "lifetime_ps": 81, "percent_of_heat": 2.3}, {"branch": 3, "at": "q = (1/9, 1/9, 0)", "equivalent_wavevectors": 4, "frequency_cm-1": 56, "speed_km_per_s": 5.8, "lifetime_ps": 24, "percent_of_heat": 2.1}, {"branch": 3, "at": "q = (2/9, 1/9, 1/5)", "equivalent_wavevectors": 16, "frequency_cm-1": 93, "speed_km_per_s": 5.3, "lifetime_ps": 8.6, "percent_of_heat": 1.9}], "heat_capacity_weighted_anharmonic_linewidth_percent_of_frequency": 1.3, "cubic_forces_at_classical_thermal_displacements_percent_of_harmonic": 19, "four_phonon_percent_of_heat_carrying_phonons_scattering": 6, "tunnelling_percent_of_conductivity": 5}, "structure": {"cell": {"a": 5.632, "c": 11.236}, "sites": [["V", "8c", 0, 0, 0.2418], ["Co", "8d", 0.2421, 0.25, 0.125], ["Ga", "4a", 0, 0, 0], ["Sb", "4b", 0, 0, 0.5]], "relaxed_in": "r²SCAN", "starting_structure": "a calculated one from the Open Quantum Materials Database"}, "ground_state": {"method": "r²SCAN", "program": "dft", "energy_above_hull_meV_per_atom": 82, "magnetic_order": "none"}, "notes_on_the_results": {"notes": ["The conductivity would be 6% higher without four-phonon scattering, and unchanged in the relaxation-time approximation.", "Our own correction for the longest sound waves, which phono3py's mesh samples poorly, gives 11% of the conductivity.", "The grains' walls are taken to scatter every phonon. The conductivity in grains includes 0.40 W/(m K) of tunnelling, which was calculated again with the walls' scattering added to the modes' widths. The values by axis within one grain include tunnelling.", "Tunnelling isn't calculated again for the mean values without four-phonon scattering and with one isotope of each element, but is held at 0.40 W/(m K).", "By the fitted force constants, the lowest optical mode at Γ is 108 cm⁻¹, moving the atoms mostly perpendicular to c, with 40% of its kinetic energy on Sb, 22% on Co, 20% on Ga and 18% on V; and the lowest mode of the waves that double the cell, at the zone-boundary point q = (0, 0, 1), is 76 cm⁻¹, moving the atoms mostly perpendicular to c, with 34% of its kinetic energy on Sb, 27% on Co, 21% on V and 19% on Ga. A mode can be low because its atoms are heavy, so these shares needn't show which atom is held most loosely.", "A separate calculation of its harmonic spectrum, by frozen waves, found no imaginary mode at its own wavevectors."]}, "run_times": {"this_property": ["Drawing of randomly displaced supercells: 2 s on 4 vCPUs (AMD EPYC).", "r²SCAN single point, 104 runs: from 13 s (48 atoms, 2×2×2 k-mesh) to 44 s (60 atoms, 16 k-points) on 16 vCPUs (AMD EPYC), summing to 37 min.", "r²SCAN single point, 18 runs (36 atoms): from 26 s (9 k-points) to 46 s (12 k-points) on 4 vCPUs (AMD EPYC), summing to 11 min.", "r²SCAN DFPT permittivity and Born charges with their ground state (12 atoms, 200 k-points, further k-points of its own for the field's response): 37 s on 16 vCPUs (AMD EPYC).", "phono3py and FourPhonon, phonon Boltzmann transport with three-phonon scattering and randomly sampled four-phonon processes, after a fit of force constants to given forces (12 atoms, 810 three-phonon q-points): 3.2 min on 16 vCPUs (AMD EPYC).", "Together these used 12 vCPU-hours."]}}